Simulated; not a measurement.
{"formula": "FeCrO3", "space_group": "R-3", "property": "surface energy and band edges", "of": {"face": "(1 0 -1 1)", "termination": "O, with Fe at 0.35 Å beneath it as cut"}, "method": {"name": "r²SCAN+U (U = 2.5 eV on Fe and 1 eV on Cr) on a slab, with HSE06 for the band edges that are marked so", "program": "dft", "known_error": "Magnets with a gap are untested, and on ten faces of other crystals ionisation energies were on average 0.8 eV too low in r²SCAN and 0.4 eV off in HSE06, and up to 1.7 and 1.1 too low. No slab in those tests had a U."}, "notes": ["The slab was started in the crystal's magnetic order, and no other was tried at the face.", "The band edges are the crystal's own, and leave out the face's states in the gap.", "The moments are sizes, for each element's outermost atoms, however deep those lie. Each is within a sphere whose radius is about 0.4 of its atom's shortest bond, so a change in that bond at the face changes the value by that alone.", "The cut breaks 16.7 Fe–O (1.95 to 2.15 Å) and 8.3 Cr–O (1.99 Å) bonds per nm², for the two new faces together.", "With a U, the d or f electrons at a face may have several states, and no other was sought.", "The slab is bare and stoichiometric. A learned potential (PET-OMat) chose its cut and starting positions, from which r²SCAN+U relaxed it, with its middle held. A reconstruction may have been missed.", "The remaining notes are on the crystal's structure and ground state.", "In our tests on oxides, the gap in r²SCAN with a U missed measured ones by 0.5 eV on average, and was about as often too wide as too narrow.", "r²SCAN+U can choose the wrong magnetic order, or give one to a crystal that really has none."], "structure": {"cell": {"a": 5.028, "c": 13.621}, "sites": [["Fe", "6c", 0, 0, 0.1408], ["Cr", "6c", 0, 0, 0.3459], ["O", "18f", 0.0064, 0.3076, 0.252]], "relaxed_in": "r²SCAN+U (U = 2.5 eV on Fe and 1 eV on Cr)", "starting_structure": "a calculated one from the Materials Project", "slab": {"atoms": 50, "thickness_A": 20.7, "surface_cell": {"a": 5.03, "b": 5.39, "gamma": 117.8}}}, "values": {"surface_energy_J_per_m2": 2.11, "ionisation_energy_eV": 6.13, "electron_affinity_eV": 4.41, "ionisation_energy_hse06_eV": 6.99, "electron_affinity_hse06_eV": 4.23, "gap_at_face_eV": 0.85, "filled_surface_states_above_valence_top_eV": 0.86, "tensile_surface_stress_averaged_over_directions_N_per_m": 0.5, "outer_atoms_move_out_from_slab_middle_A": {"O": -0.1}, "moment_within_spheres_of_topmost_atoms_μB": {"Fe": 3.57, "Cr": 2.12}, "their_moment_within_spheres_in_the_crystal_μB": {"Fe": 3.9, "Cr": 2.34}}, "ground_state": {"method": "r²SCAN+U", "program": "dft", "energy_above_hull_meV_per_atom": 5, "magnetic_order": "ferrimagnetic"}, "run_times": {"this_property": ["The learned potential PET-OMat, first guess at the structure, which DFT may not use (10 atoms): 8 s on 4 vCPUs (Intel Xeon).", "The learned potential PET-OMat, screening and relaxations of candidate slabs, 3 runs (at most 96 atoms): from 53 s (1 face) to 3.9 min (14 faces) on 16 vCPUs (AMD EPYC), summing to 6.0 min.", "r²SCAN+U relaxation in a fixed cell, 6 runs (spin-polarised, cell with vacuum): from 20 s (30 atoms, 16 k-points, 6 steps) to 57 s (50 atoms, 25 k-points, 3 steps) on 16 vCPUs (AMD EPYC), summing to 3.4 min.", "r²SCAN+U single point, 5 runs (spin-polarised): from 15 s (10 atoms, 96 k-points) to 34 s (10 atoms, 324 k-points) on 4 vCPUs (AMD EPYC), summing to 1.8 min.", "r²SCAN+U single point, 7 runs (spin-polarised, cell with vacuum): from 14 s (30 atoms, 12 k-points) to 70 s (50 atoms, 36 k-points) on 16 vCPUs (AMD EPYC), summing to 3.5 min.", "r²SCAN+U single point with band energies, 3 runs (50 atoms, spin-polarised, cell with vacuum): from 58 s (16 k-points, bands at 14 k-points) to 2.9 min (36 k-points, bands at 38 k-points) on 16 vCPUs (AMD EPYC), summing to 5.5 min.", "r²SCAN+U single point with band energies (10 atoms, 4×4×4 k-mesh, bands at 1 k-point, spin-polarised): 9 s on 4 vCPUs (AMD EPYC).", "HSE06 single point with band energies (10 atoms, 4×4×4 k-mesh, bands at 4 k-points, spin-polarised): 22 s on 16 vCPUs (AMD EPYC).", "HSE06 single point, 3 runs (30 atoms, spin-polarised, cell with vacuum): from 8.2 min (9 k-points) to 23 min (12 k-points) on 16 vCPUs (AMD EPYC), summing to 41 min.", "Together these used 16 vCPU-hours.", "These runs were for 3 cuts of its faces together."]}}